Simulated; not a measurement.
{"formula": "Zr4GaSb", "space_group": "P4/mcc", "property": "optical response and colour of a metal", "method": {"name": "r²SCAN", "program": "dft", "known_error": "In our tests on 21 metals, its reflectance near 633 nm missed the measured one by 4 percentage points in the median, but by 19 to 28 in copper, TiN and AuAl₂, and in an earlier test by 38 in VN."}, "notes": ["The spectrum is that of independent particles, without local fields or spin–orbit coupling. The free electrons' damping isn't calculated, but taken as 0.1 eV. The transitions between bands are smeared by 0.1 eV, and their lifetimes, which would smooth peaks and dips, are left out.", "A reflectance is a flat surface's at normal incidence, and the colour is that of its mirror reflection in daylight. They and ε are means over polarisations. The film is free-standing and has that mean ε, and the sunlight is AM1.5G. The sphere is far smaller than the wavelength, and a value for a range is a mean over photon energy.", "The lowest plasmon is taken as the first energy at which ε₁ rises through zero with an ε₂ under 2, or under 5 if that zero is sharp. The strongest peak of energy loss can lie far higher. Over 8 eV ε₁ often grazes zero, so the plasmon can be many eV wide, and another zero could have counted. Its energy hasn't been tested against measurement."], "values": {"unscreened_plasma_energy_of_free_electrons_eV": 3.01, "least_unscreened_plasma_energy_over_polarisations_eV": 2.43, "polarisation_of_plasmon_and_onset": "along c", "lowest_plasmon_eV": 16.56, "interband_onset_eV": null, "reflectance_percent": {"450 nm": 46, "550 nm": 52, "633 nm": 51, "650 nm": 51}, "permittivity_at_633_nm": {"ε1": 4.1, "ε2": 20}, "interband_ε2": {"0.5 eV": 43, "0.75 eV": 45, "1 eV": 33, "1.25 eV": 24, "1.5 eV": 22, "2 eV": 20, "3 eV": 14, "5 eV": 9.5}, "colour_CIELAB": {"L*": 77, "a*": -2, "b*": 5, "C*": 5}, "sunlight_absorbed_by_an_opaque_piece_percent": 45, "daylight_through_a_10_nm_film_percent": 24, "width_of_hyperbolic_range_eV": 0.0, "absorption_of_a_small_sphere_in_water_um2_per_um3": {"400 to 700 nm": 15, "700 to 1350 nm": 5.3}, "mean_interband_ε2_from_800_to_2500_nm": 33}, "structure": {"cell": {"a": 6.777, "c": 5.635}, "sites": [["Zr", "8m", 0.1445, 0.3386, 0], ["Ga", "2a", 0, 0, 0.25], ["Sb", "2c", 0.5, 0.5, 0.25]], "relaxed_in": "r²SCAN", "starting_structure": "a calculated one from the Alexandria database"}, "ground_state": {"method": "r²SCAN", "program": "dft", "energy_above_hull_meV_per_atom": 81, "magnetic_order": "none"}, "notes_on_the_results": {"notes": ["The free electrons' plasma energy is 3.01 eV (2.4 across c and 3.9 along c). The plasmon is given for light polarised along c, where the crystal conducts best. That polarisation's ε₁ first rises through zero at 1.99 eV, but with an ε₂ of 15 that is too damped to count as a plasmon. The lowest zero that is sharp, or has little loss, is the plasmon at 16.56 eV.", "For light polarised along c, the ε₂ of the transitions between bands is already over 1 at 0.3 eV, the lowest energy that is looked at, so no onset is given. A clear window, in which it stays under 1 just above the plasmon, is looked for only where the plasmon lies under 5 eV.", "At 633 nm, by axis, ε is 6.4 + 22i across c and −0.38 + 15i along c. Depending on the polarisation, it reflects 52% across c and 49% along c, a contrast of 3 points.", "The absorption of a small sphere of it in water has no strong, clear peak between 0.5 and 5 eV, but rises to 42 μm² per μm³ by 5 eV. The sphere's plasmon needs ε₁ near −3.5 and a small ε₂.", "From 0.51 eV to 1.99 eV, ε₁ is negative for one polarisation and positive for another, and that is the widest of several such stretches. But to count as hyperbolic it has to be larger in size than ε₂ in both, and no such range is 0.05 eV wide. Within that stretch it comes nearest at 1.70 eV, where ε is 7.8 + 21i across c and −5.6 + 15i along c."]}, "run_times": {"this_property": ["r²SCAN single point with independent-particle optics (12 atoms, 250 k-points, 192 bands, k·p interpolation between the k-points): 3.4 min on 4 vCPUs (Intel Xeon)."]}}